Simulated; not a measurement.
{"formula": "Ba2AuAl6Si4", "space_group": "R-3m", "property": "Mössbauer parameters", "of": {"nucleus": "197Au"}, "method": {"name": "r²SCAN", "program": "dft", "known_error": "Those of linear gold(I) were 11 to 38% too small, and those of square-planar gold(III) up to 1.9 mm/s off, most of all where the measured one is near zero."}, "notes": ["Spin–orbit coupling is left out, which can move the gradients at and beside Au. In our tests it moved some heavy elements' by next to nothing, and Bi's in Bi₂Se₃ by over half.", "The line was fitted to shifts from −1.47 to +2.45 mm/s, so one outside that range may be further off."], "values": {"sites": {"Au": {"isomer_shift_mm_per_s": null, "quadrupole_splitting_mm_per_s": -0.63, "Vzz_1e21_V_per_m2": -5.92, "asymmetry": 0, "Vzz_axis": "along c (towards a neighbouring Al)"}}}, "structure": {"cell": {"a": 4.226, "c": 57.499}, "sites": [["Ba", "6c", 0, 0, 0.4321], ["Au", "3a", 0, 0, 0], ["Al", "6c", 0, 0, 0.0458], ["Al", "6c", 0, 0, 0.183], ["Al", "6c", 0, 0, 0.318], ["Si", "6c", 0, 0, 0.1379], ["Si", "6c", 0, 0, 0.2739]], "relaxed_in": "r²SCAN", "starting_structure": "a calculated one, made by putting other elements into a structure from the Materials Project or the Crystallography Open Database and relaxing it with the learned potential PET-OMat"}, "ground_state": {"method": "r²SCAN", "program": "dft", "energy_above_hull_meV_per_atom": 17, "magnetic_order": "none"}, "notes_on_the_results": {"notes": ["The parameters are for atoms at rest. Velocities are for the γ ray of 77.3 keV. The splitting has the sign of eQVzz, for the ground level's tabulated quadrupole moment Q of +547 mb (Stone, IAEA, INDC(NDS)-0833, 2021).", "At Au the isomer shift comes out as +5.52 mm/s.", "By Löwdin's projections in the DFT code, Au's d orbitals hold 9.49 electrons, and dxy + dx²−y² − (dxz + dyz)/2 − dz² is 0.00, with z along the axis of Vzz. These counts move charge from anions to cations, so they compare only between sites with like neighbours, and to about 0.03 electron. A positive imbalance makes Vzz more positive, but uneven p orbitals, which aren't counted, often outweigh it.", "The isomer shift is against a source in Pt, from the density at the nucleus by a straight line that is fitted to the measured shifts of 12 sites. It misses those by nearly a fifth of their range, so the shift isn't given as a value."]}, "run_times": {"this_property": ["r²SCAN single point with electric field gradients (13 atoms, 675 k-points): 58 s on 4 vCPUs (Intel Xeon).", "r²SCAN single point with electric field gradients on a coarser k-mesh as a check (13 atoms, 361 k-points): 51 s on 4 vCPUs (Intel Xeon).", "r²SCAN single point (13 atoms, 361 k-points): 18 s on 4 vCPUs (AMD EPYC).", "Together these used 8.5 vCPU-minutes."]}}